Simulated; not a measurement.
{"formula": "MgPdInSn", "space_group": "P3m1", "property": "optical response and colour of a metal", "method": {"name": "r²SCAN", "program": "dft", "known_error": "In our tests on 21 metals, its reflectance near 633 nm missed the measured one by 4 percentage points in the median, but by 19 to 28 in copper, TiN and AuAl₂, and in an earlier test by 38 in VN."}, "notes": ["The spectrum is that of independent particles, without local fields or spin–orbit coupling. The free electrons' damping isn't calculated, but taken as 0.1 eV. The transitions between bands are smeared by 0.1 eV, and their lifetimes, which would smooth peaks and dips, are left out.", "A reflectance is a flat surface's at normal incidence, and the colour is that of its mirror reflection in daylight. They and ε are means over polarisations. The film is free-standing and has that mean ε, and the sunlight is AM1.5G. The sphere is far smaller than the wavelength, and a value for a range is a mean over photon energy.", "The lowest plasmon is taken as the first energy at which ε₁ rises through zero with an ε₂ under 2, or under 5 if that zero is sharp. The strongest peak of energy loss can lie far higher. Over 8 eV ε₁ often grazes zero, so the plasmon can be many eV wide, and another zero could have counted. Its energy hasn't been tested against measurement.", "The remaining notes are on the crystal's structure and ground state.", "r²SCAN puts grey tin, the reference for Sn, about 0.1 eV per atom too far below white tin, the metal (against the real difference in Mehl et al., arXiv:2010.07168). So a metal's formation energy can be about 0.1 eV too high for each Sn atom, as our fit to measured intermetallics also finds, with a wide scatter. That changes its energy above the hull only where elemental Sn is a competing phase."], "structure": {"cell": {"a": 4.434, "c": 5.403}, "sites": [["Mg", "1a", 0, 0, 0], ["Pd", "1b", "1/3", "2/3", 0.15], ["In", "1b", "1/3", "2/3", 0.6555], ["Sn", "1c", "2/3", "1/3", 0.3425]], "relaxed_in": "r²SCAN", "starting_structure": "a calculated one from the Alexandria database"}, "values": {"unscreened_plasma_energy_of_free_electrons_eV": 5.68, "least_unscreened_plasma_energy_over_polarisations_eV": 5.07, "polarisation_of_plasmon_and_onset": "across c", "lowest_plasmon_eV": 12.63, "interband_onset_eV": null, "reflectance_percent": {"450 nm": 67, "550 nm": 70, "633 nm": 67, "650 nm": 66}, "permittivity_at_633_nm": {"ε1": -11, "ε2": 32}, "interband_ε2": {"0.5 eV": 11, "0.75 eV": 14, "1 eV": 8.3, "1.25 eV": 25, "1.5 eV": 32, "2 eV": 30, "3 eV": 10, "5 eV": 5.2}, "plasmonic_quality_−ε1/ε2_at_633_nm": 0.33, "colour_CIELAB": {"L*": 87, "a*": -3, "b*": 2, "C*": 3}, "sunlight_absorbed_by_an_opaque_piece_percent": 35, "daylight_through_a_10_nm_film_percent": 16, "width_of_hyperbolic_range_eV": 0.0, "absorption_of_a_small_sphere_in_water_um2_per_um3": {"400 to 700 nm": 14, "700 to 1350 nm": 4.9}, "mean_interband_ε2_from_800_to_2500_nm": 18}, "ground_state": {"method": "r²SCAN", "program": "dft", "energy_above_hull_meV_per_atom": 74, "magnetic_order": "none"}, "notes_on_the_results": {"notes": ["The free electrons' plasma energy is 5.68 eV (6.0 across c and 5.1 along c). The plasmon is given for light polarised across c, where the crystal conducts best. That polarisation's ε₁ first rises through zero at 1.06 eV, but with an ε₂ of 17 that is too damped to count as a plasmon. The lowest zero that is sharp, or has little loss, is the plasmon at 12.63 eV.", "Up to 8 eV, the mean ε₂ of the transitions between bands has a local peak of 36 at 1.8 eV. For light polarised across c, the ε₂ of the transitions between bands is already over 1 at 0.3 eV, the lowest energy that is looked at, so no onset is given. A clear window, in which it stays under 1 just above the plasmon, is looked for only where the plasmon lies under 5 eV.", "At 633 nm, depending on the polarisation, it reflects 66% across c and 70% along c, a contrast of 4 points.", "Between 0.5 and 5 eV, a small sphere of it in water absorbs with its most prominent peak at 1.00 eV, where its cross-section for each volume is 7.2 μm² per μm³ and ε is −7.3 + 13i for the polarisation that absorbs most. By 5 eV that cross-section has risen further, to 93. The sphere's plasmon needs ε₁ near −3.5 and a small ε₂.", "From 1.46 eV to 1.78 eV, ε₁ is negative for one polarisation and positive for another, and that is the widest of several such stretches. But to count as hyperbolic it has to be larger in size than ε₂ in both, and no such range is 0.05 eV wide. Within that stretch it comes nearest at 1.76 eV, where ε is −1.6 + 31i across c and 3.2 + 48i along c."]}, "run_times": {"this_property": ["r²SCAN single point with independent-particle optics (4 atoms, 800 k-points, 61 bands, k·p interpolation between the k-points): 56 s on 4 vCPUs (AMD EPYC)."]}}